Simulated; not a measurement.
{"material": "amorphous SiO₂/largely crystalline HfO₂ with an oxide layer of 75% Ta and 25% Ca", "family": "dipole layers between amorphous silica and largely crystalline hafnia", "design": {"dopant": "Ca", "codopant": "Ta", "share": 75}, "added_cations_1e14_per_cm2": {"Ca": 1.81, "Ta": 5.44}, "method": "Learned potentials made this structure. NEP89 quenched the two films, and PET-MAD relaxed them, and then, with every mass set to 25 u, melted the middle of the stack at 5000 K, held it at 3200 K for 4.5 ps, cooled it to 1400 K in 9 ps and then to 100 K, and relaxed it. r²SCAN at 500 eV (PAW, Γ point, dipole correction) then relaxed it for up to 12 steps, towards 0.12 eV/Å. Atoms tagged 0 stayed where the potentials put them, and those tagged 2 moved as one body. The undoped stacks' and crystalline oxides' values were calculated beforehand in the DFT code, with the same PAW files. A threshold shift is the vacuum step of a blank, which is the same stack with a layer of HfO₂, less this stack's.", "check_against_measurements": "This method missed its check: for six elements, differences between mean shifts were 0.32 V off, where 0.25 was allowed and predicting no change gives 0.44. That supports a large change's direction, and not its size. The other quantities are unchecked. No measured shift was compared for Ca.", "limits": "There is no silicon channel, gate metal or fixed charge, and the layer was put at the interface by hand. The potentials have no explicit long-range electrostatics. PET-MAD's energies favour large dipoles more than r²SCAN's do, so it probably exaggerates differences between layers. The slab's free faces can set its gap. The melt's height is fixed by an assumed volume for each oxide, which the added thickness mostly repeats.", "note": "This is one small glass. Its step scatters from glass to glass by 0.6 to 1.2 V, depending on the layer, so only the mean of many is a prediction. A state's shares are as the DFT code divides it among the atoms, and another division would give other shares.", "zero_of_the_shifts": "The blank only adds HfO₂ to HfO₂, which should shift nothing, yet its vacuum step lies 0.26 ± 0.05 V from that of the stack with no layer, for an unknown cause. So the zero of these shifts is unsure by about that much, and those from the blank were mostly more negative than the measured ones.", "threshold_shift_of_all_cells_V": {"mean": -0.268, "standard_error": 0.07, "cells": 128, "mean_from_the_stack_with_no_layer": -0.003}, "r2SCAN": {"vacuum_step_hafnia_less_silica_eV": -1.652, "slab_gap_eV": 3.496, "highest_filled_state_shares": {"Si": 0.04, "O": 0.94, "Hf": 0.0, "Ta": 0.0, "Ca": 0.02}, "lowest_empty_state_shares": {"Si": 0.0, "O": 0.41, "Hf": 0.22, "Ta": 0.36, "Ca": 0.0}, "threshold_shift_V": 0.051, "largest_force_left_eV_per_angstrom": 0.111, "dopants": {"Ca": {"effective_coordination_number": 5.61, "oxygen_bond_angstrom": 2.405, "share_of_its_oxygens_on_Si": 0.8, "share_of_its_oxygens_on_Hf": 0.2}, "Ta": {"effective_coordination_number": 4.92, "oxygen_bond_angstrom": 1.946, "share_of_its_oxygens_on_Si": 0.22, "share_of_its_oxygens_on_Hf": 0.59}}, "Si_O_Si_bridges": 44, "oxygens_on_one_Si": 8, "O_O_bonds": 0}, "structure_from_the_learned_potentials": {"cell_angstrom": [10.5, 10.5, 29.0], "elements": "Si Si Si Si O Si O O O O O O O O Si O Si O O O O Si Si O Si O Si Si O Si O Si O O Si O O Si Si O Si O O O Si O Si O O O O O O O O Si O O O Si O O O O O O Si O O O Si O O O O Hf Hf Hf O O Hf O Hf O Hf O O Hf O O Hf Hf O O Hf Hf O O Hf Hf O O O O Hf O O Hf O Hf O O Hf O O O O O O O Hf O O O O Hf Hf O O O O O Hf Hf O O O O O O O O Hf Hf Ta Ta O O O Ta Ta O Ta O Ca O O O O O O O O O O O Ta Ca O", "tags": "1011010101001010100110011001000000101001000111001101111100101101010111101222222221111221111221211111112211122121212122121112112122111222121222221111111111111111111111111", "positions_angstrom": [[5.413, 9.732, 12.662], [0.029, 0.477, 6.009], [5.412, 1.178, 10.674], [2.093, 2.204, 9.778], [0.359, 4.674, 5.37], [10.007, 3.508, 10.492], [9.82, 3.483, 7.392], [6.993, 1.085, 10.488], [0.684, 6.24, 7.579], [6.605, 9.314, 11.63], [0.181, 1.954, 5.357], [3.672, 9.9, 7.661], [0.277, 7.359, 9.856], [10.15, 7.222, 5.38], [4.395, 3.846, 9.309], [7.643, 7.976, 5.458], [10.366, 6.054, 8.972], [6.54, 6.491, 7.256], [8.519, 3.264, 5.089], [4.681, 10.455, 9.887], [1.394, 9.05, 11.652], [5.299, 6.483, 8.268], [2.772, 0.63, 7.059], [3.328, 5.075, 13.941], [7.846, 10.279, 10.995], [7.267, 3.893, 7.311], [9.726, 9.904, 8.53], [1.948, 5.942, 14.134], [4.418, 3.445, 7.76], [9.18, 8.419, 5.885], [9.658, 9.838, 5.209], [4.358, 3.107, 6.19], [4.987, 6.878, 5.178], [2.139, 1.494, 8.287], [0.034, 3.617, 13.529], [1.559, 10.446, 6.217], [3.947, 9.0, 12.542], [0.732, 6.16, 5.949], [6.57, 6.749, 5.668], [5.224, 7.996, 8.892], [3.713, 6.039, 5.84], [9.44, 8.628, 7.504], [3.912, 6.239, 7.444], [5.065, 2.704, 10.265], [4.128, 9.188, 9.039], [2.011, 7.4, 13.454], [8.556, 4.02, 8.266], [9.779, 0.637, 7.453], [5.109, 0.853, 12.299], [9.359, 3.561, 14.642], [2.232, 6.563, 5.448], [0.47, 2.282, 10.065], [5.194, 5.28, 9.398], [8.98, 0.061, 12.03], [8.592, 3.31, 9.712], [1.297, 8.589, 10.101], [7.074, 5.351, 5.018], [8.817, 5.601, 8.589], [9.813, 3.408, 12.082], [9.993, 3.36, 5.78], [0.261, 4.856, 10.008], [2.607, 1.495, 11.119], [3.708, 4.437, 5.492], [0.627, 9.853, 9.332], [3.584, 1.677, 6.101], [0.743, 5.073, 13.509], [7.146, 3.866, 5.686], [2.809, 3.704, 9.695], [2.82, 8.412, 9.624], [8.496, 9.782, 9.561], [2.373, 8.901, 12.977], [5.812, 2.971, 5.456], [5.348, 2.432, 17.912], [0.772, 6.626, 23.929], [7.776, 6.625, 23.922], [4.275, 0.006, 22.452], [6.025, 2.671, 23.552], [7.775, 0.008, 22.453], [6.025, 4.142, 22.16], [9.527, 6.67, 21.967], [9.524, 2.671, 23.559], [5.895, 9.513, 14.19], [4.26, 9.453, 18.566], [7.874, 0.297, 20.315], [0.781, 9.517, 18.537], [6.026, 6.669, 21.966], [9.526, 4.142, 22.168], [4.238, 4.152, 18.582], [2.381, 5.46, 18.337], [4.332, 2.782, 20.166], [7.974, 9.454, 18.41], [7.776, 5.256, 22.449], [7.771, 3.819, 23.98], [0.726, 2.783, 19.857], [0.775, 5.258, 22.455], [5.32, 1.509, 16.171], [4.291, 0.256, 20.336], [4.282, 8.012, 20.056], [0.834, 3.857, 18.178], [2.58, 1.635, 19.881], [9.39, 2.823, 18.086], [1.16, 2.432, 13.675], [2.522, 1.422, 21.97], [2.524, 9.394, 22.168], [9.489, 1.566, 19.838], [0.7, 0.287, 20.271], [9.89, 0.988, 15.121], [0.773, 0.009, 22.455], [6.027, 1.419, 21.969], [5.936, 6.769, 19.812], [2.521, 6.673, 21.971], [7.613, 2.816, 19.743], [4.275, 5.257, 22.451], [5.088, 7.624, 17.686], [4.277, 6.623, 23.925], [4.773, 10.023, 16.548], [9.524, 9.393, 22.163], [4.276, 3.816, 23.978], [2.493, 8.057, 18.09], [6.026, 9.391, 22.162], [5.97, 1.506, 19.846], [6.11, 10.382, 18.617], [0.77, 5.57, 20.352], [0.774, 1.376, 23.93], [9.626, 5.323, 18.367], [9.624, 6.82, 19.828], [2.525, 2.67, 23.555], [6.112, 6.616, 15.064], [7.773, 9.067, 23.98], [0.772, 9.068, 23.98], [0.864, 8.091, 20.088], [2.604, 0.13, 18.557], [2.433, 6.834, 19.921], [2.524, 7.921, 23.556], [4.276, 9.066, 23.979], [0.775, 3.819, 23.982], [7.89, 5.551, 20.288], [7.775, 1.376, 23.929], [7.342, 8.793, 16.643], [4.274, 1.374, 23.924], [2.525, 4.143, 22.166], [9.524, 1.422, 21.973], [6.025, 7.919, 23.552], [9.524, 7.92, 23.553], [3.2, 6.717, 16.778], [5.223, 4.964, 14.469], [1.182, 10.102, 16.572], [6.143, 5.116, 18.574], [1.695, 6.134, 15.742], [9.024, 2.347, 16.078], [1.403, 0.978, 15.405], [5.298, 3.097, 14.903], [7.944, 4.309, 18.501], [9.672, 8.209, 18.295], [3.486, 2.45, 13.135], [7.371, 1.412, 16.115], [4.254, 5.145, 16.655], [2.645, 2.929, 18.26], [4.2, 5.472, 20.247], [7.546, 7.975, 19.687], [3.244, 1.525, 15.416], [7.734, 3.994, 16.704], [3.806, 7.786, 15.413], [1.847, 10.189, 13.838], [5.774, 4.784, 12.832], [0.712, 2.631, 16.506], [5.757, 8.378, 15.758], [0.489, 0.744, 12.068], [9.561, 0.259, 18.277]]}, "structure_after_r2SCAN": {"cell_angstrom": [10.5, 10.5, 29.0], "elements": "Si Si Si Si O Si O O O O O O O O Si O Si O O O O Si Si O Si O Si Si O Si O Si O O Si O O Si Si O Si O O O Si O Si O O O O O O O O Si O O O Si O O O O O O Si O O O Si O O O O Hf Hf Hf O O Hf O Hf O Hf O O Hf O O Hf Hf O O Hf Hf O O Hf Hf O O O O Hf O O Hf O Hf O O Hf O O O O O O O Hf O O O O Hf Hf O O O O O Hf Hf O O O O O O O O Hf Hf Ta Ta O O O Ta Ta O Ta O Ca O O O O O O O O O O O Ta Ca O", "tags": "1011010101001010100110011001000000101001000111001101111100101101010111101222222221111221111221211111112211122121212122121112112122111222121222221111111111111111111111111", "positions_angstrom": [[5.493, 9.717, 12.623], [0.029, 0.477, 6.009], [5.441, 1.17, 10.646], [2.12, 2.197, 9.771], [0.359, 4.674, 5.37], [10.038, 3.491, 10.48], [9.82, 3.483, 7.392], [7.022, 1.089, 10.465], [0.684, 6.24, 7.579], [6.682, 9.301, 11.6], [0.181, 1.954, 5.357], [3.672, 9.9, 7.661], [0.286, 7.346, 9.858], [10.15, 7.222, 5.38], [4.406, 3.847, 9.304], [7.643, 7.976, 5.458], [10.366, 6.048, 8.967], [6.54, 6.491, 7.256], [8.519, 3.264, 5.089], [4.715, 10.437, 9.875], [1.452, 9.017, 11.633], [5.299, 6.483, 8.268], [2.772, 0.63, 7.059], [3.581, 5.049, 13.804], [7.889, 10.295, 10.976], [7.267, 3.893, 7.311], [9.726, 9.904, 8.53], [2.179, 5.877, 14.039], [4.418, 3.445, 7.76], [9.18, 8.419, 5.885], [9.658, 9.838, 5.209], [4.358, 3.107, 6.19], [4.987, 6.878, 5.178], [2.139, 1.494, 8.287], [0.216, 3.582, 13.477], [1.559, 10.446, 6.217], [4.053, 8.956, 12.473], [0.732, 6.16, 5.949], [6.57, 6.749, 5.668], [5.238, 7.997, 8.886], [3.713, 6.039, 5.84], [9.44, 8.628, 7.504], [3.912, 6.239, 7.444], [5.085, 2.7, 10.256], [4.14, 9.182, 9.026], [2.178, 7.342, 13.379], [8.556, 4.02, 8.266], [9.779, 0.637, 7.453], [5.168, 0.833, 12.274], [9.582, 3.546, 14.636], [2.232, 6.563, 5.448], [0.501, 2.264, 10.064], [5.199, 5.281, 9.4], [9.038, 0.11, 11.982], [8.615, 3.302, 9.713], [1.312, 8.571, 10.08], [7.074, 5.351, 5.018], [8.817, 5.601, 8.589], [9.903, 3.391, 12.079], [9.993, 3.36, 5.78], [0.279, 4.839, 9.98], [2.663, 1.469, 11.088], [3.708, 4.437, 5.492], [0.628, 9.84, 9.333], [3.584, 1.677, 6.101], [0.97, 5.012, 13.422], [7.146, 3.866, 5.686], [2.826, 3.703, 9.705], [2.83, 8.396, 9.594], [8.497, 9.776, 9.544], [2.486, 8.854, 12.912], [5.812, 2.971, 5.456], [5.569, 2.318, 17.792], [1.033, 6.538, 23.838], [8.037, 6.537, 23.831], [4.536, -0.082, 22.36], [6.286, 2.583, 23.461], [8.036, -0.08, 22.362], [6.286, 4.053, 22.068], [9.788, 6.582, 21.875], [9.785, 2.582, 23.467], [6.006, 9.527, 14.145], [4.503, 9.379, 18.49], [8.14, 0.204, 20.226], [1.028, 9.442, 18.463], [6.287, 6.581, 21.875], [9.786, 4.054, 22.077], [4.494, 4.07, 18.475], [2.65, 5.383, 18.249], [4.598, 2.704, 20.067], [8.222, 9.368, 18.321], [8.036, 5.168, 22.358], [8.032, 3.73, 23.888], [0.975, 2.691, 19.769], [1.036, 5.17, 22.363], [5.53, 1.434, 16.034], [4.546, 0.176, 20.249], [4.537, 7.927, 19.977], [1.092, 3.79, 18.111], [2.837, 1.563, 19.798], [9.639, 2.753, 18.008], [1.329, 2.39, 13.616], [2.782, 1.334, 21.878], [2.785, 9.306, 22.077], [9.741, 1.477, 19.754], [0.944, 0.201, 20.187], [10.108, 0.936, 15.047], [1.034, -0.08, 22.364], [6.288, 1.331, 21.878], [6.178, 6.682, 19.726], [2.782, 6.585, 21.88], [7.857, 2.723, 19.645], [4.536, 5.169, 22.359], [5.32, 7.537, 17.593], [4.538, 6.535, 23.833], [4.989, 9.949, 16.51], [9.785, 9.305, 22.072], [4.537, 3.728, 23.886], [2.736, 7.981, 18.006], [6.287, 9.303, 22.071], [6.22, 1.42, 19.748], [6.365, 10.278, 18.558], [1.03, 5.475, 20.252], [1.035, 1.288, 23.838], [9.884, 5.25, 18.271], [9.882, 6.736, 19.736], [2.786, 2.582, 23.464], [6.364, 6.58, 14.992], [8.034, 8.979, 23.888], [1.033, 8.98, 23.889], [1.119, 8.005, 20.013], [2.849, 0.056, 18.494], [2.694, 6.754, 19.834], [2.784, 7.833, 23.465], [4.536, 8.977, 23.887], [1.036, 3.731, 23.891], [8.159, 5.457, 20.195], [8.036, 1.288, 23.837], [7.575, 8.74, 16.55], [4.535, 1.286, 23.832], [2.786, 4.055, 22.074], [9.785, 1.334, 21.881], [6.286, 7.831, 23.461], [9.785, 7.832, 23.461], [3.447, 6.648, 16.688], [5.48, 4.929, 14.368], [1.419, 10.043, 16.515], [6.39, 5.022, 18.505], [1.952, 6.037, 15.652], [9.244, 2.282, 16.02], [1.614, 0.92, 15.346], [5.506, 3.056, 14.796], [8.2, 4.232, 18.424], [9.925, 8.133, 18.222], [3.617, 2.46, 13.064], [7.584, 1.362, 16.024], [4.506, 5.073, 16.55], [2.891, 2.854, 18.181], [4.448, 5.382, 20.154], [7.795, 7.873, 19.581], [3.46, 1.458, 15.287], [7.946, 3.924, 16.638], [4.031, 7.726, 15.318], [1.987, 10.129, 13.795], [6.108, 4.782, 12.763], [0.96, 2.556, 16.441], [5.977, 8.324, 15.683], [0.575, 0.701, 12.057], [9.803, 0.188, 18.182]]}, "run_times": ["melt and quench of 2 cells with the learned potential PET-MAD, 64 runs (169 atoms): 2,121 to 4,996 s each on 4 vCPUs (AMD EPYC, Intel Xeon).", "r²SCAN relaxation, 128 runs (169 atoms): 104 to 1,045 s each on 16 vCPUs (AMD EPYC, Intel Xeon).", "HSE06 single point, 4 runs (169 atoms): 406 to 755 s each on 16 vCPUs (AMD EPYC)."]}